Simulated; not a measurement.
{"formula": "K(H2SeO3)(HSeO3)", "space_group": "P2_1/c", "property": "relaxed structure and formation energy", "method": {"name": "r²SCAN+rVV10", "program": "dft", "known_error": "On layered crystals in our tests, it missed measured formation enthalpies by 0.08 eV per atom and volumes by 1.9% on average. Its competing phases and elements may have used any of our builds. Put on one zero, their energies agreed within 0.13 meV per atom in nine of ten, but about one magnetic run in fifty ended in another state."}, "notes": ["A learned potential took the relaxation's first steps, and DFT finished it. No distortion of lower symmetry was looked for, except any that an order of spins or orbitals brings, so the crystal may be unstable against one.", "The hull is built from a list of measured and predicted phases of these elements, in the same method. Most of those were relaxed by a learned potential and then loosely by DFT, which in a few left the potential's cell as it was.", "The formation energy leaves out zero-point energy, which matters with so much hydrogen.", "A label such as H1 counts that element's sites, in the structure's order.", "The formation energy is relative to bcc K, H₂ molecules, trigonal Se and O₂ molecules.", "The gap in r²SCAN+rVV10 is typically 20 to 30% too narrow, by our tests."], "structure": {"cell": {"a": 6.2, "b": 16.084, "c": 6.076, "beta": 91.46}, "sites": [["K", "4e", 0.2518, -0.0003, 0.3168], ["H", "4e", 0.0282, 0.6718, 0.0572], ["H", "4e", 0.2367, 0.5126, 0.3777], ["H", "4e", 0.4655, 0.1785, 0.5672], ["Se", "4e", 0.2142, 0.151, 0.8254], ["Se", "4e", 0.3001, 0.6525, 0.3163], ["O", "4e", 0.0713, 0.1116, 0.6111], ["O", "4e", 0.0929, 0.7076, 0.1833], ["O", "4e", 0.1405, 0.5644, 0.384], ["O", "4e", 0.3708, 0.0691, 0.8993], ["O", "4e", 0.4058, 0.2139, 0.6872], ["O", "4e", 0.4356, 0.6129, 0.1102]], "relaxed_in": "r²SCAN+rVV10", "before_relaxation": {"source": "a calculated one from the Materials Project", "space_group": "P2_1/c", "cell": {"a": 6.452, "b": 16.511, "c": 6.405, "beta": 91.92}, "sites": [["K", "4e", 0.2452, 0.0012, 0.312], ["H", "4e", 0.0277, 0.6691, 0.0599], ["H", "4e", 0.2428, 0.5111, 0.379], ["H", "4e", 0.4678, 0.1749, 0.569], ["Se", "4e", 0.2151, 0.1504, 0.8132], ["Se", "4e", 0.3022, 0.6506, 0.3053], ["O", "4e", 0.074, 0.1109, 0.6076], ["O", "4e", 0.0915, 0.7028, 0.1832], ["O", "4e", 0.1547, 0.5642, 0.3884], ["O", "4e", 0.3593, 0.0686, 0.8985], ["O", "4e", 0.4094, 0.2099, 0.683], ["O", "4e", 0.4324, 0.611, 0.1061]]}}, "values": {"formation_energy_eV_per_atom": -1.137, "energy_above_hull_meV_per_atom": 0, "cohesive_energy_eV_per_atom": 3.67, "band_gap_eV": 4.87, "gap_is_direct": false, "least_direct_gap_eV": 4.91, "density_g_per_cm3": 3.25, "volume_Å3_per_atom": 12.62, "magnetic_order": "none", "dimensions_of_bonding": 2, "is_polar": false, "nearest_neighbours_Å": {"H–O": 1.0, "Se–O": 1.65, "K–O": 2.69}, "neighbours": {"K": "8 O at 2.69 to 2.93 Å", "H1, H2 and H3": "1 O at 1.00 to 1.03 Å, facing 1 O at 1.53 to 1.64 Å (O–H···O 172 to 174°)", "Se1 and Se2": "3 O at 1.65 to 1.79 Å [SeO₃ trigonal pyramid]", "O1, O4 and O6": "1 H at 1.53 to 1.64 Å (bonded to another atom), 1 Se at 1.65 to 1.69 Å and 2 K at 2.69 to 2.93 Å", "O2 and O5": "1 H at 1.00 to 1.03 Å and 1 Se at 1.74 to 1.79 Å", "O3": "1 H at 1.03 Å, 1 Se at 1.78 Å and 2 K at 2.89 Å"}, "shortest_distances_of_other_pairs_Å": {"K–K": 3.75}, "lowest_mixture_of_other_formulas": [{"formula": "H2SeO3", "space_group": "P2_12_12_1", "share_of_atoms": 0.5, "formation_energy_eV_per_atom": -0.918, "structure_is_from": "the Materials Project"}, {"formula": "KHSeO3", "space_group": "P-1", "share_of_atoms": 0.5, "formation_energy_eV_per_atom": -1.332, "structure_is_from": "the Materials Project"}], "energy_above_that_mixture_meV_per_atom": -12}, "measured": ["Measured on KH3(SeO3)2 (I, Pbcn): density 3.01 g/cm³ (298 K).", "Measured on KH3(SeO3)2 (Pbcn): formation enthalpy -1329.1 kJ/mol (polycrystal, 298.15 K, solution calorimetry).", "Measured on KH3(SeO3)2 (Pbcn): optical gap 4.9 eV (single crystal, 298 K, approximate value, optical absorption edge)."], "notes_on_the_results": {"notes": ["The strongest bonds, judged by their lengths, form layers, and the shortest contact between those is Se–O at 2.82 Å.", "Another structure of this formula, one from the Materials Project in space group Pna2_1, lies 2 meV per atom above the crystal, which counts as a tie, and has nearly the same volume.", "The relaxed crystal is itself among the listed phases, one from the Materials Project, and the Materials Project or the COD lists a sample in its space group.", "No moments survive from a start with parallel spins.", "The band gap is indirect, from Γ to a point near k = (0.04, 0, −0.45). The least direct gap lies at a point near k = (0.03, 0, −0.44). Here k is in the reciprocal axes of the conventional cell."]}, "run_times": {"relaxation_and_ground_state": ["The learned potential PET-MAD, first guess at the structure, which DFT may not use (48 atoms): 25 s on 4 vCPUs (AMD EPYC).", "r²SCAN+rVV10 single point (48 atoms, 16 k-points, spin-polarised): 3 s on one H100 GPU.", "r²SCAN+rVV10 relaxation (48 atoms, 16 k-points, 11 steps): 6 s on one H100 GPU.", "r²SCAN+rVV10 relaxation (48 atoms, 72 k-points, 2 steps): 29 s on 16 vCPUs (AMD EPYC).", "r²SCAN+rVV10 single point with band energies, 3 runs (48 atoms, 16 k-points): from 17 s (bands at 21 k-points) to 39 s (bands at 64 k-points) on 16 vCPUs (Intel Xeon), summing to 85 s.", "Together these used 32 vCPU-minutes and 9 s of an H100."]}}